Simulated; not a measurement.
{"formula": "Ca2CuAu2", "space_group": "Immm", "property": "plasma frequency and Fermi velocity", "method": {"name": "r²SCAN", "program": "The DFT code and BoltzTraP2 26.3.1", "known_error": "In our tests on 28 metals, its plasma frequencies missed the measured ones by 13% in the median and were mostly too high, most of all in the magnets Fe and FeSn, at 1.7 and 2.6 times the measured."}, "notes": ["BoltzTraP2 interpolated the bands from 766 irreducible k-points. The sums over the Fermi surface are at 300 K, without spin–orbit coupling. The plasma frequency is Drude's, unscreened. All electrons are taken to have one mean free path λ, which isn't calculated. Correlations that make electrons heavier are left out."], "structure": {"cell": {"a": 4.17, "b": 6.135, "c": 8.668}, "sites": [["Ca", "4i", 0, 0, 0.2971], ["Cu", "2b", 0, 0.5, 0.5], ["Au", "4g", 0, 0.2626, 0]], "relaxed_in": "r²SCAN", "starting_structure": "a calculated one from the Alexandria database"}, "values": {"plasma_frequency_eV": 5.01, "rms_fermi_velocity_1e5_m_per_s": 7.28, "resistivity_times_mean_free_path_1e-16_ohm_m2": 15.3, "lowest_plasma_frequency_eV": 3.97, "highest_plasma_frequency_eV": 6.04, "resistivity_times_mean_free_path_along_best_axis_1e-16_ohm_m2": 11.4, "resistivity_times_mean_free_path_along_worst_axis_1e-16_ohm_m2": 23.0}, "ground_state": {"method": "r²SCAN", "program": "dft", "energy_above_hull_meV_per_atom": 82, "magnetic_order": "none"}, "notes_on_the_results": {"notes": ["The plasma frequency is 6.04 eV along b, 4.81 along a and 3.97 along c, with a root mean square of 5.01. On their own k-mesh, these sums have 0.40 states per eV and atom at the Fermi level.", "The resistivity times λ is 11.4 × 10⁻¹⁶ Ω m² along b, 15.5 along a and 23.0 along c, with a harmonic mean of 15.3."]}, "run_times": {"this_property": ["r²SCAN single point with band energies, 4 runs (5 atoms, 576 k-points): from 18 s (bands at 112 k-points) to 29 s (bands at 320 k-points) on 4 vCPUs (AMD EPYC), summing to 96 s.", "r²SCAN single point with band energies (5 atoms, 576 k-points, bands at 766 k-points): 8 s on 16 vCPUs (AMD EPYC).", "BoltzTraP2, band interpolation and Boltzmann transport, 3 runs (5 atoms, 4 bands): from 10 s (298 irreducible k-points) to 11 s (766 irreducible k-points) on 4 vCPUs (AMD EPYC), summing to 32 s.", "Together these used 11 vCPU-minutes."]}}